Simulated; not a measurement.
{"subject": "Segregation of Re to the coincidence interface of W(001) with TiN(001)", "series": ["Guests at the coincidence interface of W(001) with TiN(001), in which the guest changes", "Re at the interfaces of W (bcc), in which the other material or the faces that meet changes"], "method": "Plane-wave PAW r²SCAN, at a cutoff of 510 eV, with no spin–orbit coupling, zero-point energy or entropy. The periodic cell has 143 sites and one guest for every 0.80 nm² of the interface, 9.0 Å from its images. Its size is fixed, and its second interface, whose atoms are held, is 14.6 Å away across the W. The learned potential PET-MAD proposed forms at the interface from 30 starts. r²SCAN relaxed 7 of those forms, mostly the likeliest to be lowest. The perfect crystal, in a cell of 128 sites, was searched likewise. The starts had the guest both on sites and in holes, and an atom that it replaces goes to the perfect crystal. The interface has more symmetry than the whole cell, so some of the forms that were relaxed may be near copies. Only the lowest of any that match is listed. A guest beside a vacancy wasn't tried, and a large one may lie lower there. Nor was it tried on the sites of the TiN or inside that, where it may lie lower. Relaxations ran to 0.015 eV/Å, looser than the program's default, on 5 k-points with a Gaussian smearing of 0.25 eV. Each energy is a single point on 30 k-points, at a smearing of 0.15 eV, with a search for lower electronic states, extrapolated to no smearing. In those the program solves a few k-points and interpolates to the rest, which isn't its default, and the search's trials take a coarser mesh. The other cells' meshes are about as dense. The other methods are such single points on r²SCAN's lowest structures, scaled to their own volume of W: PBEsol (480 eV, lengths × 0.9952) and RPBE (480 eV, lengths × 1.0091). Neighbours are an element's atoms up to 1.25 times as far as its nearest. A segregation energy is a form's energy less that of the guest's lowest form in the perfect crystal, so a negative one means that the interface binds it. Whether the guest would dissolve or precipitate isn't tested.", "known_errors": "In our tests on 6 cases at interfaces, twice the area moved the lowest segregation energy by 0.04 eV on average (8% of the mean size, and at most 0.11 eV), and the change in the work of separation by 0.07 eV on average (8% of the mean size, and at most 0.18 eV). Harder searches on other potentials found a form over 0.05 eV lower, in the bulk or at the interface, in none of 20 random cases, and on the faces in 4 of 20. None of those tests had a compound wire or SiO2. ", "lab_check": "Too few measurements could be compared to pass or fail our segregation energies at interfaces. Against the only one, a loosely measured enthalpy at Al's interface with Al₂O₃, r²SCAN bound the guest too weakly, by 57% of the measured size.", "clean_interface": {"method": "r²SCAN", "surface_cells_of_wire_and_partner": [8, 9], "angle_between_their_shortest_lattice_vectors_deg": 45.0, "wire_strain_percent": 0, "partner_principal_strains_percent": [-0.2, -0.2], "wire_thickness_A": 14.6, "partner_thickness_A": 8.7, "wire_atoms_in_a_full_layer": 8, "wire_atoms_added_at_the_interface": -1, "wires_outer_layers": [{"atoms": 7, "spacing_from_the_partners_first_layer_A": 2.14}], "pairs_across_the_interface": {"W-N": {"shortest_A": 2.17, "within_2.8_A": {"pairs_per_nm2": 8.7, "mean_A": 2.23}}, "W-Ti": {"shortest_A": 2.57, "within_3.86_A": {"pairs_per_nm2": 39.8, "mean_A": 3.21}}}, "work_of_separation_J_m2": 2.54, "parted_face": "The faces keep the interface's own arrangement or number of atoms, so they aren't both perfect.", "work_of_adhesion_against_a_perfect_face_J_m2": 2.47, "work_of_parting_one_layer_within_the_wire_J_m2": 5.62, "found_by": "learned potentials' searches over translations and the number of the wire's atoms, with the lowest forms relaxed in r²SCAN. The orientation and termination were chosen, and the interface was kept sharp."}, "in_the_perfect_crystal": [{"form": "in place of W", "r²SCAN": {"site_without_the_guest": {"neighbours": "14 W at a mean 2.92 Å", "Voronoi_volume_A3": 15.9}, "guest_to_neighbours_A": {"W": [2.74, 2.74, 2.74, 2.74, 2.74, 2.74, 2.74, 2.74, 3.16, 3.16, 3.16, 3.16, 3.16, 3.16]}, "guest_Voronoi_volume_A3": 15.8, "largest_move_of_the_host_A": 0.01, "guest_Bader_charge_e": -0.72}}], "at_the_interface": [{"form": "in place of W, 1.1 Å from the plane", "r²SCAN": {"site_without_the_guest": {"neighbours": "1 N at a mean 2.17 Å, 7 W at a mean 2.87 Å and 3 Ti at a mean 2.94 Å", "Voronoi_volume_A3": 16.2}, "guest_to_neighbours_A": {"N": [2.25], "W": [2.53, 2.53, 2.79, 2.8, 3.04, 3.04, 3.05], "Ti": [2.55, 3.16, 3.17]}, "guest_Voronoi_volume_A3": 15.9, "largest_move_of_the_host_A": 0.04, "guest_Bader_charge_e": -0.53, "segregation_energy_eV": -0.5}}, {"form": "in place of W, 1.1 Å from the plane (the tightest site)", "r²SCAN": {"site_without_the_guest": {"neighbours": "2 N at a mean 2.65 Å, 8 W at a mean 2.92 Å and 2 Ti at a mean 2.65 Å", "Voronoi_volume_A3": 15.7}, "guest_to_neighbours_A": {"N": [2.49, 3.0], "W": [2.57, 2.7, 2.72, 2.73, 3.04, 3.05, 3.16, 3.17], "Ti": [2.59, 2.67]}, "guest_Voronoi_volume_A3": 15.6, "largest_move_of_the_host_A": 0.07, "guest_Bader_charge_e": -0.61, "segregation_energy_eV": -0.45}}, {"form": "in place of W, 1.1 Å from the plane", "r²SCAN": {"site_without_the_guest": {"neighbours": "1 N at a mean 2.17 Å, 5 W at a mean 2.76 Å and 3 Ti at a mean 2.94 Å", "Voronoi_volume_A3": 16.6}, "guest_to_neighbours_A": {"N": [2.19], "W": [2.59, 2.59, 2.7, 2.71, 3.06], "Ti": [2.67, 3.08, 3.08]}, "guest_Voronoi_volume_A3": 16.3, "largest_move_of_the_host_A": 0.04, "guest_Bader_charge_e": -0.58, "segregation_energy_eV": -0.43}}, {"form": "in place of W, 1.1 Å from the plane", "r²SCAN": {"site_without_the_guest": {"neighbours": "1 N at a mean 2.17 Å, 7 W at a mean 2.90 Å and 2 Ti at a mean 2.78 Å", "Voronoi_volume_A3": 16.4}, "guest_to_neighbours_A": {"N": [2.22], "W": [2.56, 2.57, 2.72, 2.79, 3.07, 3.15, 3.19], "Ti": [2.61, 2.97]}, "guest_Voronoi_volume_A3": 16.1, "largest_move_of_the_host_A": 0.05, "guest_Bader_charge_e": -0.55, "segregation_energy_eV": -0.43}}, {"form": "in place of W, 2.6 Å from the plane (the roomiest site)", "r²SCAN": {"site_without_the_guest": {"neighbours": "12 W at a mean 2.91 Å", "Voronoi_volume_A3": 17.5}, "guest_to_neighbours_A": {"W": [2.58, 2.59, 2.71, 2.72, 2.75, 2.75, 2.78, 3.13, 3.15, 3.16, 3.16, 3.19]}, "guest_Voronoi_volume_A3": 17.1, "largest_move_of_the_host_A": 0.06, "guest_Bader_charge_e": -0.61, "segregation_energy_eV": -0.27}}], "lowest_form": {"segregation_energy_eV": {"r²SCAN": -0.5, "PBEsol": -0.44, "RPBE": -0.47}, "agreement": "The methods agree on the sign. In r²SCAN, PBEsol and RPBE the interface binds the guest. They span 0.06 eV, or 12% of the largest."}, "structure": {"about": "The lowest form at the interface, relaxed in r²SCAN, in Å, from the guest outwards. The interface is normal to z.", "cell": [[6.338, 6.338, 0.0], [-6.338, 6.338, 0.0], [-0.325, -0.159, 23.253]], "atoms": "Re 0.00 0.00 0.00; N 0.97 0.00 2.03; W 1.36 -1.55 -1.46; W 1.36 1.56 -1.46; Ti -1.14 0.00 2.28; W -1.85 -1.55 -1.40; W -1.85 1.56 -1.40; W -0.30 -3.02 0.09; W -0.30 3.02 0.09; W -0.25 0.00 -3.04; Ti 1.04 -2.05 2.17; Ti 1.04 2.05 2.18; N -1.04 -2.18 2.19; N -1.04 2.19 2.19; W -3.43 0.00 0.06; Ti 3.11 0.00 2.07; N -3.20 0.00 2.21; W 2.86 2.98 0.07; W 2.86 -2.98 0.07; W 2.93 0.00 -3.02; N 3.10 -2.16 2.07; N 3.10 2.16 2.08; Ti 1.02 0.00 4.25; W -0.25 -3.16 -3.01; W -0.25 3.16 -3.01; Ti -3.15 -2.04 2.31; Ti -3.16 2.04 2.31; N -1.08 0.00 4.32; W -3.43 0.00 -3.03; N 1.03 -2.10 4.29; N 1.03 2.10 4.30; Ti -1.05 -2.15 4.30; Ti -1.05 2.15 4.31; Ti -1.16 4.29 2.21; W 4.49 -1.58 -1.41; Ti -1.16 -4.29 2.21; W 4.49 1.58 -1.41; N 1.05 -4.26 2.35; N 1.05 4.26 2.36; W 1.34 -1.58 -4.62; W 1.34 1.59 -4.62; W 1.32 -4.74 -1.39; W 1.32 4.74 -1.39; W -1.84 -1.58 -4.59; W -1.84 1.59 -4.59; N 3.13 0.00 4.20; W 2.92 -3.17 -3.04; W 2.92 3.17 -3.04; Ti -3.20 0.00 4.38; Ti 3.13 -2.11 4.24; Ti 3.13 2.11 4.25; N 5.29 0.00 2.12; Ti -5.26 0.00 2.33; N -3.20 -2.12 4.37; N -3.20 2.12 4.37; W 5.98 0.00 0.06; Ti 1.00 -4.18 4.30; Ti 1.00 4.19 4.31; N -1.10 -4.23 4.34; N -1.10 4.24 4.34; W -0.25 0.00 -6.19; N 1.03 0.00 6.39; Ti -1.07 -0.01 6.42; W 4.51 -1.59 -4.61; W 4.51 1.59 -4.61; W 1.33 4.76 -4.58; W 1.33 -4.75 -4.58; Ti 5.25 0.00 4.31; W 6.09 0.00 -3.03; W 2.92 0.00 -6.19; N -1.08 2.12 6.43; N -1.09 -2.11 6.44; N -5.31 0.00 4.40; Ti 1.03 2.16 6.47; Ti 1.04 -2.15 6.48; W -0.25 3.17 -6.18; W -0.25 -3.16 -6.18; W -3.42 0.00 -6.18; Ti 3.13 -0.01 6.39; N -3.20 0.00 6.47; N 3.14 2.11 6.41; N 3.15 -2.10 6.42; W 2.92 -3.17 -6.19; W 2.92 3.17 -6.19; Ti -3.23 2.15 6.48; Ti -3.23 -2.13 6.49; Ti -1.06 -4.20 6.48; N 1.03 -4.24 6.49; Ti -1.06 4.23 6.50; N 1.03 4.24 6.50; W 1.34 1.58 -7.79; W 1.34 -1.58 -7.79; W -1.83 -1.58 -7.77; W -1.83 1.59 -7.77; N 5.25 0.00 6.43; Ti -5.31 -0.01 6.53; Ti 1.03 0.01 8.48; N -1.06 0.00 8.61; W 6.09 0.00 -6.18; N 1.03 -2.07 8.39; N 1.03 2.07 8.43; Ti -1.13 2.06 8.52; Ti -1.15 -2.07 8.55; Ti -3.12 0.07 8.51; W 4.50 -1.58 -7.77; W 4.50 1.59 -7.78; N 3.11 0.00 8.59; W 1.34 4.75 -7.74; W 1.34 -4.74 -7.76; Ti 3.18 2.06 8.52; W -0.24 0.00 -9.36; Ti 3.21 -2.07 8.57; N -3.22 2.18 8.62; N -3.23 -2.18 8.64; N -1.06 -4.16 8.62; N -1.05 4.16 8.65; Ti 1.03 4.26 8.65; Ti 1.03 -4.30 8.65; W 2.91 0.00 -9.36; W -0.26 3.15 -9.34; W -0.25 -3.16 -9.35; W -3.40 0.01 -9.32; Ti 5.17 0.07 8.49; W 2.93 3.16 -9.34; W 2.93 -3.16 -9.35; N -5.31 -0.03 8.88; W -0.62 -0.15 10.75; W 2.65 -0.15 10.75; W 6.08 0.01 -9.33; W 1.34 1.59 -11.01; W 1.34 -1.59 -11.01; W -1.81 -1.58 -10.97; W -1.82 1.58 -10.98; W -0.53 3.20 10.79; W -0.60 -3.46 10.75; W 2.57 3.21 10.78; W -3.98 -0.21 10.89; W 2.63 -3.46 10.75; W 1.34 4.73 -10.83; W 1.33 -4.72 -10.89; W 4.49 -1.58 -10.97; W 4.50 1.58 -10.98; W 5.99 -0.23 10.87"}, "run_times": ["relaxations with the learned potential PET-MAD, which propose the guest's sites, 2 runs (128 to 143 atoms): 61 to 147 s each on 16 vCPUs (AMD EPYC).", "r²SCAN relaxation, 13 runs (128 to 143 atoms): 126 to 763 s each on 8 vCPUs (AMD EPYC, AMD EPYC 9755).", "r²SCAN single point, with a search for lower electronic states, in the DFT code, 10 runs (128 to 143 atoms): 486 to 2,285 s each on 16 vCPUs (AMD EPYC, Intel Xeon).", "PBEsol stresses of the perfect crystal, for its lattice, in the DFT code (1 atoms): 4 s on 16 vCPUs (AMD EPYC).", "PBEsol single point, with a search for lower electronic states, in the DFT code, 3 runs (128 to 143 atoms): 142 to 924 s each on 16 vCPUs (AMD EPYC, Intel Xeon).", "RPBE stresses of the perfect crystal, for its lattice, in the DFT code (1 atoms): 5 s on 16 vCPUs (AMD EPYC).", "RPBE single point, with a search for lower electronic states, in the DFT code, 2 runs (128 to 143 atoms): 281 to 519 s each on 16 vCPUs (AMD EPYC, Intel Xeon).", "RPBE single point, with a search for lower electronic states, in the DFT code, 2 runs (128 to 143 atoms): 15 to 31 s each on one H100.", "PBEsol single point, with a search for lower electronic states, in the DFT code (143 atoms): 30 s on one H100."]}